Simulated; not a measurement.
{"formula": "BeCdGe2P4", "space_group": "I-4", "property": "point defect", "of": {"defect": "Al on Be's site"}, "method": {"name": "DD-RSH-CAM supercell at one k-point, with the atoms held where r²SCAN left them after a search in PBEsol, and corrected for its size", "program": "VASP 6.6.1, with our DFT code for the band gap and the permittivities, and pydefect 0.10.1 for the correction", "known_error": "Seventeen donors' levels were 0.19 eV from measured ones on average, but the six deeper than 0.1 eV were 0.4 off and the worst 1.7."}, "notes": ["Charges from +1 to −1 were calculated, in a supercell of 48 atoms whose images lie 10.1 Å apart. There, at one mean-value k-point, away from Γ, VASP relaxed ten defect structures with PBEsol, and then, with r²SCAN, the best at each charge that the defect held. A relaxation stops, often at its first step in the second functional, once it is predicted to gain under 4 meV more in the first or 8 meV in the second, and that gain is counted. One that runs out of steps may have up to 50 meV left. The size correction (after Kumagai and Oba) uses a static permittivity of 12.0 to 12.4 by axis.", "Only the nearest neighbours are listed, so longer bonds may be left out.", "The remaining notes are on the crystal's structure and ground state.", "The gap in r²SCAN is typically 20 to 30% too narrow, by our tests."], "caution": "Some of these results are doubtful; see the notes after them.", "values": {"host_band_gap_eV": 1.75, "stable_charges": [1, 0], "further_charges_may_be_stable": true, "transition_levels": [{"charges": "+1/0", "above_valence_band_eV": null, "below_conduction_band_eV": null}]}, "structure": {"cell": {"a": 5.444, "c": 10.735}, "sites": [["Be", "2a", 0, 0, 0], ["Cd", "2c", 0, 0.5, 0.25], ["Ge", "2b", 0, 0, 0.5], ["Ge", "2d", 0, 0.5, 0.75], ["P", "8g", 0.2247, 0.2538, 0.8854]], "relaxed_in": "r²SCAN", "starting_structure": "a calculated one from the Open Quantum Materials Database"}, "ground_state": {"method": "r²SCAN", "program": "our DFT code", "energy_above_hull_meV_per_atom": 44, "magnetic_order": "none"}, "notes_on_the_results": {"notes": ["VASP then ran DD-RSH-CAM on three of the defect's structures and on the perfect cell, with the atoms held. Those are the states that were stable in r²SCAN or might become so, and the hybrid hasn't tested any other charge. The valence-band top is the perfect cell's highest level, moved by r²SCAN's step from its k-point to the true top, and the gap of 1.7 eV is DD-RSH-CAM's by our DFT code. DD-RSH-CAM's share of exact exchange falls from 100% at short range to 10% at long range, which is the inverse of the crystal's electronic permittivity, and is half way between at 0.4 Å.", "A carrier is widely spread in the hybrid. In so small a cell its exchange with itself and the size correction then make its level too deep, so that isn't settled.", "As the Fermi level rises through the gap, the defect's charge goes from +1 to 0. (+1/0) isn't settled, and came out 1.71 eV above the valence-band top and 0.04 eV below the conduction-band bottom. No negative state was found to be stable in the gap (though the crossing (0/−1) lies only 0.06 eV inside the conduction band).", "Counting from the valence-band top, the study from r²SCAN's energies, in HSE06's gap of 1.7 eV, has (+1/0) not settled.", "At a charge of +1, it has 4 P at 2.36 Å, where Be had 4 P at 2.22 Å. At a charge of 0, with one unpaired electron and 61% of the atoms' spin on two Ge and three P, it has 4 P at 2.39 Å, where Be had 4 P at 2.22 Å.", "At a charge of 0 a carrier has a wide orbital, which in so small a cell gains up to 0.18 eV too much by exchange with itself, so it may be bound that much less.", "At a charge of −1 the extra electrons spread widely from each of the search's usual starting structures that settled in PBEsol, whose conduction band lies too low. So four distorted starting structures were relaxed again at a k-point where that band lies 0.17 eV higher. None gave a settled structure with those electrons localised in the gap. A DX centre isn't ruled out."]}, "run_times": {"this_property": ["Our DFT code, r²SCAN DFPT permittivity and Born charges with their ground state (8 atoms, 5×5×5 k-mesh, further k-points of its own for the field's response): 48 s on 4 vCPUs (Intel Xeon 6975P-C).", "Our DFT code, RPA@r²SCAN dielectric matrix at one q-point with its ground state (8 atoms, 4 k-points, 664 empty bands, 150 eV screening cutoff): 13 s on 16 vCPUs (Intel Xeon).", "Our DFT code, DD-RSH-CAM single point (8 atoms, 5×5×5 k-mesh): 86 s on 16 vCPUs (Intel Xeon).", "Our DFT code, DD-RSH-CAM's screened stand-in single point with band energies (8 atoms, 5×5×5 k-mesh, bands at 4 k-points): 85 s on 16 vCPUs (Intel Xeon).", "Our DFT code, r²SCAN single point (8 atoms, 75 k-points): 9 s on 4 vCPUs (Intel Xeon Platinum 8259CL).", "Our DFT code, HSE06 single point with band energies (8 atoms, 5×5×5 k-mesh, bands at 4 k-points): 77 s on 16 vCPUs (Intel Xeon).", "Our DFT code, r²SCAN single point with band energies (8 atoms, 128 k-points, bands at 4 k-points): 9 s on 4 vCPUs (Intel Xeon).", "Our DFT code, r²SCAN DFPT Γ-point phonons, permittivity and Born charges with their ground state (8 atoms, 5×5×5 k-mesh, further k-points of its own for the field's response): 23 s on 16 vCPUs (AMD EPYC).", "pydefect, finite-size charge corrections, 15 runs: 2 s each on 4 vCPUs (AMD EPYC), summing to 30 s.", "Its runs, timed or not, include those on the perfect crystal, and the semilocal search for the defect's structures."]}}